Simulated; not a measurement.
{"formula": "RbTlGeI4", "space_group": "I4mm", "property": "effective masses", "method": {"name": "r²SCAN+rVV10 without spin–orbit coupling or phonons, as the bare bands' conductivity masses, averaged over each edge's carriers at 300 K", "program": "The DFT code and BoltzTraP2 26.3.1", "known_error": "In our tests against HSE06 with spin–orbit coupling, r²SCAN's mean masses were 8% off for the electrons of 12 semiconductors and 13% off for the holes of nine, which were mostly too light."}, "notes": ["A carrier's mass is the harmonic mean over directions.", "The distance to the next band is the least at one k-point, among the states within 0.1 eV of the edge.", "Spin–orbit coupling on its heavy atoms can change the masses markedly.", "Values are capped at 50 mₑ. A heavier mass is only rough, and the interpolation's noise can make it far too light.", "Coordinates of k are in the reciprocal axes of the conventional cell.", "The remaining notes are on the crystal's structure and ground state.", "Without spin–orbit coupling, the gap in r²SCAN+rVV10 of a halide of Tl or Pb is typically about 10% too narrow.", "With spin–orbit coupling a gap in r²SCAN+rVV10 is usually too narrow, so it needn't be nearer the real one than the gap without."], "structure": {"cell": {"a": 5.752, "c": 17.808}, "sites": [["Rb", "2a", 0, 0, 0], ["Tl", "2a", 0, 0, 0.2759], ["Ge", "2a", 0, 0, 0.6421], ["I", "2a", 0, 0, 0.463], ["I", "2a", 0, 0, 0.8023], ["I", "4b", 0, 0.5, 0.1385]], "relaxed_in": "r²SCAN+rVV10", "starting_structure": "a calculated one from the Alexandria database"}, "values": {"electron_mass_mₑ": 0.18, "electron_masses_by_direction_mₑ": {"in the ab plane": 0.12, "along c": 9.8}, "electron_density_of_states_mass_mₑ": 0.73, "effective_density_of_conduction_states_at_300_K_per_cm3": 1.5e+19, "conduction_bottom_at": "zone-boundary point k = (0.5, 0.5, 0)", "distance_to_the_next_conduction_band_eV": 0.0, "hole_mass_mₑ": 0.11, "hole_masses_by_direction_mₑ": {"in the ab plane": 0.071, "along c": "over 50"}, "hole_density_of_states_mass_mₑ": 0.42, "effective_density_of_valence_states_at_300_K_per_cm3": 6.8e+18, "valence_top_at": "zone-boundary point k = (0.5, 0.5, 0.5)", "distance_to_the_next_valence_band_eV": 1.16}, "ground_state": {"method": "r²SCAN+rVV10", "program": "dft", "energy_above_hull_meV_per_atom": 62, "magnetic_order": "none"}, "notes_on_the_results": {"notes": ["The valence band comes within 0.02 eV of its top at the zone-boundary point k = (0.5, 0.5, 0) too.", "Holes, whose edge lies at the zone-boundary point k = (0.5, 0.5, 0.5): 0.071 mₑ in the ab plane and 65 along c, with a harmonic mean of 0.11. Their band comes within 0.02 eV of that edge at the zone-boundary point k = (0.5, 0.5, 0), where the gap counts as direct. Their density-of-states mass, with all bands and valleys, is 0.42 mₑ. At the edge's own wavevector, the next band lies 1.34 eV lower. Among the states within 0.1 eV of the edge, that vertical distance falls to about 1.16 eV."]}, "run_times": {"this_property": ["r²SCAN+rVV10 single point with band energies, 2 runs (7 atoms, 32 k-points): 14 s (bands at 27 k-points) and 26 s (bands at 68 k-points) on 4 vCPUs (Intel Xeon).", "r²SCAN+rVV10 single point with band energies, 4 runs (7 atoms, 32 k-points): from 26 s (bands at 261 k-points) to 50 s (bands at 320 k-points) on 16 vCPUs (Intel Xeon), summing to 2.4 min.", "BoltzTraP2, band interpolation and Boltzmann transport (7 atoms, 3 bands, 548 irreducible k-points): 13 s on 4 vCPUs (Intel Xeon).", "Together these used 42 vCPU-minutes."]}}